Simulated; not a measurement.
{"formula": "RbFeF3", "space_group": "Cmmm", "property": "band gap", "method": {"name": "HSE06, without phonons or spin–orbit coupling", "program": "dft", "known_error": "In our tests on 44 magnetic insulators of 3d metals, HSE06 missed the measured gap, mostly an edge of absorption, by 0.7 eV on average, and was usually too wide."}, "notes": ["Whether the gap is direct is judged in the zone of the magnetic cell, which is twice as large as the crystal's primitive cell and folds its bands.", "Excitations within a partly filled d shell can absorb light far below this gap.", "The remaining notes are on the crystal's structure and ground state.", "r²SCAN+U can choose the wrong magnetic order, or give one to a crystal that really has none.", "With a U, an order of the d orbitals can distort a crystal far more than it really does."], "caution": "The crystal's structure or ground state is in some doubt; see the notes after the results.", "structure": {"cell": {"a": 5.769, "b": 5.952, "c": 4.228}, "sites": [["Rb", "2a", 0, 0, 0], ["Fe", "2c", 0.5, 0, 0.5], ["F", "2b", 0.5, 0, 0], ["F", "4f", 0.25, 0.25, 0.5]], "relaxed_in": "r²SCAN+U (U = 2.5 eV on Fe)", "starting_structure": "a calculated one from the Materials Project"}, "values": {"band_gap_eV": 4.11, "gap_type": "indirect", "least_direct_gap_eV": 4.14, "sizes_of_the_largest_moments_within_atomic_spheres_μB": {"Fe": 3.49}}, "measured": ["Measured on RbFeF3 (Pm-3m): ordered moment 4.6 μB (for Fe).", "Measured on RbFeF3 (perovskite, Pm-3m): ordered moment 4.3 μB (for Fe, neutron diffraction)."], "ground_state": {"method": "r²SCAN+U", "program": "dft", "energy_above_hull_meV_per_atom": 6, "band_gap_eV": 3.36, "magnetic_order": "antiferromagnetic"}, "notes_on_the_results": {"notes": ["The remaining notes are on the crystal's structure and ground state.", "The crystal's relaxation began in space group Pm-3m with 5 atoms in the primitive cell, and didn't keep that symmetry.", "The crystal lies 6 meV per atom above another structure of this formula, one built by analogy in space group I4/mcm."]}, "run_times": {"this_property": ["HSE06 single point with band energies (10 atoms, 48 k-points, bands at 3 k-points, spin-polarised): 26 s on 16 vCPUs (Intel Xeon)."]}}